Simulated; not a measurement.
{"formula": "Ba2(OH)2BrCl", "space_group": "P3m1", "property": "relaxed structure and formation energy", "method": {"name": "r²SCAN", "program": "dft", "known_error": "On oxides and halides in our tests, it missed measured formation enthalpies by 0.07 eV per atom and volumes by 1% on average. Its competing phases and elements may have used any of our builds. Put on one zero, their energies agreed within 0.13 meV per atom in nine of ten, but about one magnetic run in fifty ended in another state."}, "notes": ["A learned potential took the relaxation's first steps, and DFT finished it. No distortion of lower symmetry was looked for, except any that an order of spins or orbitals brings, so the crystal may be unstable against one.", "The hull is built from a list of measured and predicted phases of these elements, in the same method. Most of those were relaxed by a learned potential and then loosely by DFT, which in a few left the potential's cell as it was.", "The formation energy leaves out zero-point energy, which matters with so much hydrogen.", "A label such as Ba1 counts that element's sites, in the structure's order.", "Our list of phases has no other structure of this formula, so none was compared.", "The gap in r²SCAN is typically 20 to 30% too narrow, by our tests."], "structure": {"cell": {"a": 4.464, "c": 10.625}, "sites": [["Ba", "1a", 0, 0, 0], ["Ba", "1b", "1/3", "2/3", 0.4833], ["O", "1c", "2/3", "1/3", 0.4206], ["O", "1c", "2/3", "1/3", 0.9371], ["H", "1c", "2/3", "1/3", 0.3296], ["H", "1c", "2/3", "1/3", 0.8461], ["Br", "1a", 0, 0, 0.6849], ["Cl", "1b", "1/3", "2/3", 0.1827]], "relaxed_in": "r²SCAN", "before_relaxation": {"source": "a calculated one from the Open Quantum Materials Database", "space_group": "P3m1", "cell": {"a": 4.462, "c": 10.537}, "sites": [["Ba", "1a", 0, 0, 0], ["Ba", "1b", "1/3", "2/3", 0.4888], ["O", "1c", "2/3", "1/3", 0.4285], ["O", "1c", "2/3", "1/3", 0.9302], ["H", "1c", "2/3", "1/3", 0.3355], ["H", "1c", "2/3", "1/3", 0.8374], ["Br", "1a", 0, 0, 0.6883], ["Cl", "1b", "1/3", "2/3", 0.1846]]}}, "values": {"formation_energy_eV_per_atom": -2.266, "energy_above_hull_meV_per_atom": 13, "cohesive_energy_eV_per_atom": 4.4, "band_gap_eV": 5.12, "gap_is_direct": false, "least_direct_gap_eV": 5.18, "density_g_per_cm3": 3.84, "volume_Å3_per_atom": 22.92, "magnetic_order": "none", "dimensions_of_bonding": 3, "is_polar": true, "nearest_neighbours_Å": {"O–H": 0.97, "Ba–O": 2.66, "H–Cl": 3.01, "H–Br": 3.09}, "neighbours": {"Ba1": "3 O at 2.66 Å, 3 Cl at 3.23 Å and 1 Br at 3.35 Å", "Ba2": "3 O at 2.66 Å, 1 Cl at 3.19 Å and 3 Br at 3.35 Å", "O1 and O2": "1 H at 0.97 Å and 3 Ba at 2.66 Å", "H1": "1 O at 0.97 Å, facing 3 Cl at 3.01 Å (O–H···Cl 121°, beyond van der Waals contact)", "H2": "1 O at 0.97 Å, facing 3 Br at 3.09 Å (O–H···Br 124°, beyond van der Waals contact)", "Br": "3 H at 3.09 Å (bonded to other atoms) and 4 Ba at 3.35 Å", "Cl": "3 H at 3.01 Å (bonded to other atoms) and 4 Ba (1 at 3.19 and 3 at 3.23 Å)"}, "lowest_mixture_of_other_formulas": [{"formula": "Ba(OH)Br", "space_group": "Pnma", "share_of_atoms": 0.5, "formation_energy_eV_per_atom": -2.215, "structure_is_from": "the Materials Project"}, {"formula": "Ba(OH)Cl", "space_group": "Pnma", "share_of_atoms": 0.5, "formation_energy_eV_per_atom": -2.343, "structure_is_from": "the Materials Project"}], "energy_above_that_mixture_meV_per_atom": 13}, "notes_on_the_results": {"notes": ["Through its 3 O, 1 Br and 3 Cl, Ba1 shares edges with 6 Ba, and corners with 6 Ba. Through its 3 O, 3 Br and 1 Cl, Ba2 shares edges with 6 Ba, and corners with 6 Ba.", "The formation energy is relative to bcc Ba, O₂ molecules, H₂ molecules, solid Br₂ and Cl₂ molecules.", "No moments survive from a start with parallel spins.", "The band gap is indirect, from H to Γ. The least direct gap lies at Γ."]}, "run_times": {"relaxation_and_ground_state": ["The learned potential PET-MAD, first guess at the structure, which DFT may not use (8 atoms): 13 s on 4 vCPUs (AMD EPYC).", "r²SCAN single point, 2 runs (8 atoms): 7 s (75 k-points, spin-polarised) and 7 s (243 k-points) on 4 vCPUs (Intel Xeon).", "r²SCAN relaxation (8 atoms, 75 k-points, 5 steps): 16 s on 4 vCPUs (Intel Xeon).", "r²SCAN single point with band energies, 2 runs (8 atoms, 75 k-points): 8 s (bands at 8 k-points) and 13 s (bands at 55 k-points) on 4 vCPUs (Intel Xeon).", "Together these used 4.3 vCPU-minutes."]}}